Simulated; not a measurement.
{"formula": "SrP6N12H4", "space_group": "Fmm2", "property": "band gap under pressure", "method": {"name": "r²SCAN, from cells of slightly less and more volume with the shape and atoms relaxed, at 0 K", "program": "dft", "known_error": "In our tests of r²SCAN on nine mostly stiff crystals without moments, the gap's dE/d ln V was on average 1.0 eV from the measured one and its dE/dP 7 meV per GPa, though a soft crystal's error per GPa can be many times that."}, "notes": ["The remaining notes are on the crystal's structure and ground state.", "The gap in r²SCAN is typically 20 to 30% too narrow, by our tests."], "values": {"gap_slope_with_pressure_meV_per_GPa": 45.3, "gap_slope_with_log_volume_eV": -4.52, "least_direct_gap_slope_with_log_volume_eV": -5.25, "hydrostatic_bulk_modulus_GPa": 99.6}, "structure": {"cell": {"a": 8.703, "b": 22.943, "c": 4.944}, "sites": [["Sr", "4a", 0, 0, 0.0012], ["P", "8c", 0, 0.2144, 0.4414], ["P", "16e", 0.1633, 0.0978, 0.4899], ["N", "8c", 0, 0.0721, 0.5793], ["N", "8c", 0, 0.2284, 0.1224], ["N", "16e", 0.1481, 0.1714, 0.5166], ["N", "16e", 0.1993, 0.078, 0.1839], ["H", "16e", 0.2474, 0.1914, 0.0045]], "relaxed_in": "r²SCAN", "starting_structure": "a calculated one from the Open Quantum Materials Database"}, "ground_state": {"method": "r²SCAN", "program": "dft", "energy_above_hull_meV_per_atom": 0, "band_gap_eV": 5.1, "magnetic_order": "none"}, "notes_on_the_results": {"notes": ["With 2% less and more volume (steps of 0.02 in ln V), and the shape and atoms relaxed, the pressure changes by +2.07 and −1.91 GPa, which is a bulk modulus of 99.6 GPa. Each 1% of volume changes a by 0.30%, b by 0.45% and c by 0.25%.", "The r²SCAN gap changes by +89 meV when squeezed and by −92 meV when stretched, so dE/d ln V is −4.52 eV and dE/dP is 45.3 meV per GPa.", "The least direct gap changes by +104 meV when squeezed and by −106 meV when stretched, so its dE/d ln V is −5.25 eV and its dE/dP is 52.7 meV per GPa."]}, "run_times": {"this_property": ["r²SCAN relaxation in a fixed cell, 6 runs (23 atoms, 243 k-points): from 14 s (2 steps) to 45 s (7 steps) on 16 vCPUs (Intel Xeon), summing to 3.2 min.", "r²SCAN single point with band energies, 2 runs (23 atoms, 36 k-points, bands at 33 k-points): 28 to 38 s each on 4 vCPUs (Intel Xeon).", "r²SCAN single point with band energies (23 atoms, 36 k-points, bands at 33 k-points): 12 s on 16 vCPUs (Intel Xeon).", "Together these used 59 vCPU-minutes."]}}